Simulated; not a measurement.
{"formula": "AgPu4O12", "space_group": "C2/m", "property": "magnetic ground state among collinear orders", "method": {"name": "r²SCAN", "program": "dft", "known_error": "On compounds of Ce, Yb and the actinides in our tests, it told rightly whether a magnet has a net moment or is an antiferromagnet in 29 of 41, and gave moments to 30 of 43 that have no magnetic order."}, "notes": ["The moments are spins alone, and a site's is that within a sphere whose radius is about 0.4 of its atom's shortest bond.", "A label such as Pu3 counts that element's sites, in the structure's order.", "The values with spin–orbit coupling rest on a further run, with no atom moved and the spins started along c. All the others leave it out. A small change in an actinide's spin doesn't show that the coupling matters little.", "The polarisation is averaged over about 0.1 eV.", "A partly filled 5f shell has several states in r²SCAN, and a calculation can end in one that is up to 0.1 eV per atom above the lowest, with another gap and another ranking of the magnetic orders. An order of the 5f electrons can distort a crystal far more here than it really does: in our tests it strained a cubic one by 3.5%.", "The moments on plutonium are the spins alone, without the orbital moment, which opposes the spin and is usually as large or larger. The real moments on plutonium, and their order, may be quite different, or they may vanish.", "The fillings of the 5f orbitals in these states weren't compared, so some of the difference between them may not be a coupling of the spins.", "Without a U, r²SCAN can turn an insulating oxide or halide with moments into a metal.", "r²SCAN can give a metal moments that are too large, or that the real one lacks, and can choose the wrong order."], "caution": "Some of these results are doubtful; see the notes after them.", "values": {"magnetic_order": "ferrimagnetic", "kind_of_order_is_decided_in_this_method": true, "net_moment_μB_per_formula_unit": 7.0, "magnetisation_T": 0.29, "site_moments_μB": {"Ag": -0.04, "Pu3": 2.29, "Pu1": 2.5, "Pu2": -0.84, "O1": -0.15, "O2": -0.14, "O4": -0.14}, "spin_polarisation_at_fermi_level_percent": 100, "whole_band_gap_of_the_insulating_spin_eV": 1.34, "with_spin_orbit": {"sizes_of_spin_moments_μB": {"Pu": {"from": 0.75, "to": 2.37}}, "net_spin_moment_μB_per_formula_unit": 6.6}, "without_it_on_the_same_k_points": {"sizes_of_spin_moments_μB": {"Pu": {"from": 0.84, "to": 2.5}}, "net_spin_moment_μB_per_formula_unit": 7.0}, "list_of_orders": [{"order": "parallel spins (2.6 μB on Pu)", "energy_meV_per_magnetic_atom": 0}, {"order": "the ground state's order (spins opposed in half of the Pu–Pu pairs at 4.13 Å and half at 4.15 Å)", "energy_meV_per_magnetic_atom": 24}, {"order": "spins opposed in all of the Pu–Pu pairs at 4.13 Å and half at 4.15 Å (2.4 μB on Pu)", "energy_meV_per_magnetic_atom": 78}, {"order": "spins opposed in all of the Pu–Pu pairs at 4.13 Å and none at 4.15 Å (2.5 μB on Pu)", "energy_meV_per_magnetic_atom": 79}, {"order": "spins opposed in all of the Pu–Pu pairs at 4.13 Å and all at 4.15 Å (2.4 μB on Pu)", "energy_meV_per_magnetic_atom": 140}]}, "structure": {"cell": {"a": 8.252, "b": 11.331, "c": 7.23, "beta": 123.17}, "sites": [["Ag", "2a", 0, 0, 0], ["Pu", "2c", 0, 0, 0.5], ["Pu", "2d", 0, 0.5, 0.5], ["Pu", "4e", 0.25, 0.25, 0], ["O", "4g", 0, 0.1932, 0], ["O", "4i", 0.1794, 0, 0.4236], ["O", "8j", 0.0683, 0.3849, 0.7129], ["O", "8j", 0.1887, 0.1352, 0.7863]], "relaxed_in": "r²SCAN", "starting_structure": "a calculated one from the Alexandria database"}, "ground_state": {"method": "r²SCAN", "program": "dft", "energy_above_hull_meV_per_atom": 91}, "notes_on_the_results": {"notes": ["By their coarse meshes of k-points, the list's energies can be several meV off.", "The crystal's relaxation began in space group I4/mmm with 17 atoms in the primitive cell, and didn't keep that symmetry.", "Spins are opposed in all of the Pu1–Pu2 pairs at 4.13 Å and in none of the Pu3–Pu3 pairs at 4.13 Å. The pairs that O bridges at over 140° are Pu–O–Pu at 4.13 Å (145 to 154°) and 4.15 Å (159 to 162°), half opposed.", "This is the lowest state found from 18 collinear starts. The list's distances and energies, per Pu, are from rougher runs with fewer k-points, on one structure from earlier in the search, far from the final one. With the two compared states relaxed and with the full k-points, the best other state whose large spins aren't parallel (spins opposed in half of the pairs at 4.13 Å and half at 4.15 Å) lies 30 meV per Pu higher. The best other state turns over less often than the simplest orders do, as with two layers up and two down, or unevenly, as with one spin in four. Against parallel spins, the lowest of the simplest lies at +78 meV per Pu in the rougher runs. The list leaves out further states, from +91 up.", "The best other state has relaxed into a structure that differs from the ground state's by a strain of up to 1.5% and shifts of up to 0.09 Å. A start with parallel spins that is relaxed from there falls into another state of its spins, and reaches no clearly lower form.", "It is a half-metal, with its gap in the minority spin. r²SCAN puts the filled 5f levels of plutonium too high and the empty ones too low, which can close a gap, and then makes its magnetic order and spin polarisation unreliable.", "Spin–orbit coupling takes the ground state's density of states at the Fermi level from 0.07 to 0.15 per eV per atom."]}}